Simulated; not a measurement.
{"series": "Co adatoms on Cu(110), under strain", "what_changes": "the biaxial strain", "about": "These values are gathered from the members' own records, and the series may have further members that aren't given here. A pair of members is compared in the methods that have both. The methods disagree on it if two put it in opposite orders, each by more than any stated margin, and it's otherwise too close to tell if one is within that margin. Signs are counted likewise. A percentage is null where the mean size is within the margin. Agreement between methods doesn't show that they're right.", "quantities": [{"quantity": "barrier for hopping, in the easiest direction, in eV", "methods_and_checks": [{"for": ["3% of biaxial compression", "1.5% of biaxial compression", "1.5% of biaxial tension", "3% of biaxial tension"], "about": "Plane-wave PAW in the DFT code. Sites and paths were searched on a learned potential that was corrected to each member's first method, and were converged in every semilocal one, while any hybrid's values are single points. A barrier for hopping is the highest saddle on the lowest route that was found from the adatom's lowest site to a copy of it, less that site's energy. On flat faces, mostly of metals, r²SCAN+rVV10's barriers have a median error of 26% against 87 measurements, which misses our mark of 20%. No strained, capped, alloyed or partly covered metal was among them."}, {"for": ["no strain"], "about": "Plane-wave PAW in the DFT code. Sites and paths were searched on a learned potential that was corrected to each member's first method, and were converged in every semilocal one, while any hybrid's values are single points. A barrier for hopping is the highest saddle on the lowest route that was found from the adatom's lowest site to a copy of it, less that site's energy. On flat faces, mostly of metals, r²SCAN+rVV10's barriers have a median error of 26% against 87 measurements, which misses our mark of 20%."}], "members": [{"member": "3% of biaxial compression", "r²SCAN+rVV10": 0.223}, {"member": "1.5% of biaxial compression", "r²SCAN+rVV10": 0.306}, {"member": "no strain", "note": "Its own record lists a doubt, and the adatom is only metastable on the surface.", "r²SCAN+rVV10": 0.352, "PBEsol": 0.36}, {"member": "1.5% of biaxial tension", "note": "Its own record lists a doubt, and the adatom is only metastable on the surface.", "r²SCAN+rVV10": 0.345, "PBEsol": 0.344, "RPBE": 0.304}, {"member": "3% of biaxial tension", "note": "Its own record lists a doubt, and the adatom is only metastable on the surface.", "r²SCAN+rVV10": 0.322, "PBEsol": 0.315, "RPBE": 0.28}]}, {"quantity": "barrier for hopping, in any other direction, in eV", "methods_and_checks": [{"for": ["3% of biaxial compression", "1.5% of biaxial compression", "1.5% of biaxial tension", "3% of biaxial tension"], "about": "Plane-wave PAW in the DFT code. Sites and paths were searched on a learned potential that was corrected to each member's first method, and were converged in every semilocal one, while any hybrid's values are single points. A barrier for hopping is the highest saddle on the lowest route that was found from the adatom's lowest site to a copy of it, less that site's energy. On flat faces, mostly of metals, r²SCAN+rVV10's barriers have a median error of 26% against 87 measurements, which misses our mark of 20%. No strained, capped, alloyed or partly covered metal was among them."}, {"for": ["no strain"], "about": "Plane-wave PAW in the DFT code. Sites and paths were searched on a learned potential that was corrected to each member's first method, and were converged in every semilocal one, while any hybrid's values are single points. A barrier for hopping is the highest saddle on the lowest route that was found from the adatom's lowest site to a copy of it, less that site's energy. On flat faces, mostly of metals, r²SCAN+rVV10's barriers have a median error of 26% against 87 measurements, which misses our mark of 20%."}], "members": [{"member": "3% of biaxial compression", "r²SCAN+rVV10": 1.35, "PBEsol": 1.621, "RPBE": 1.21}, {"member": "1.5% of biaxial compression", "r²SCAN+rVV10": 1.437, "PBEsol": 1.69, "RPBE": 1.276}, {"member": "no strain", "note": "Its own record lists a doubt, and the adatom is only metastable on the surface.", "r²SCAN+rVV10": 1.486, "PBEsol": 1.707, "RPBE": 1.298}, {"member": "1.5% of biaxial tension", "note": "Its own record lists a doubt, and the adatom is only metastable on the surface.", "r²SCAN+rVV10": 1.47, "PBEsol": 1.66, "RPBE": 1.277}, {"member": "3% of biaxial tension", "note": "Its own record lists a doubt, and the adatom is only metastable on the surface.", "r²SCAN+rVV10": 1.411, "PBEsol": 1.566, "RPBE": 1.235}], "agreement": {"margin": 0.02, "all methods": {"on_each_member's_sign": {"agree": 5, "disagree": 0}, "on_each_pair's_order": {"agree": 6, "disagree": 2, "too_close_to_tell": 2}}, "PBEsol against r²SCAN+rVV10": {"on_each_member's_sign": {"agree": 5, "disagree": 0}, "on_each_pair's_order": {"agree": 6, "disagree": 2, "too_close_to_tell": 2}, "mean_difference": 0.218, "mean_absolute_difference_as_percent_of_the_mean_size": 15.2, "mean_absolute_difference_in_changes_between_members_as_percent_of_their_mean_size": 89.1}, "RPBE against r²SCAN+rVV10": {"on_each_member's_sign": {"agree": 5, "disagree": 0}, "on_each_pair's_order": {"agree": 8, "disagree": 0, "too_close_to_tell": 2}, "mean_difference": -0.172, "mean_absolute_difference_as_percent_of_the_mean_size": 12.0, "mean_absolute_difference_in_changes_between_members_as_percent_of_their_mean_size": 40.2}}}, {"quantity": "barrier for exchange with a surface atom, in eV", "methods_and_checks": [{"for": ["3% of biaxial compression", "1.5% of biaxial compression", "1.5% of biaxial tension", "3% of biaxial tension"], "about": "Plane-wave PAW in the DFT code. Sites and paths were searched on a learned potential that was corrected to each member's first method, and were converged in every semilocal one, while any hybrid's values are single points. In an exchange the adatom takes a surface atom's place, and that atom becomes the adatom. On flat faces, mostly of metals, r²SCAN+rVV10's barriers have a median error of 26% against 87 measurements, which misses our mark of 20%. No strained, capped, alloyed or partly covered metal was among them."}, {"for": ["no strain"], "about": "Plane-wave PAW in the DFT code. Sites and paths were searched on a learned potential that was corrected to each member's first method, and were converged in every semilocal one, while any hybrid's values are single points. In an exchange the adatom takes a surface atom's place, and that atom becomes the adatom. On flat faces, mostly of metals, r²SCAN+rVV10's barriers have a median error of 26% against 87 measurements, which misses our mark of 20%."}], "members": [{"member": "3% of biaxial compression", "r²SCAN+rVV10": 0.24, "PBEsol": 0.232, "RPBE": 0.188}, {"member": "1.5% of biaxial compression", "r²SCAN+rVV10": 0.333, "PBEsol": 0.324, "RPBE": 0.258}, {"member": "no strain", "note": "Its own record lists a doubt, and the adatom is only metastable on the surface.", "r²SCAN+rVV10": 0.358, "PBEsol": 0.37, "RPBE": 0.3}, {"member": "1.5% of biaxial tension", "note": "Its own record lists a doubt, and the adatom is only metastable on the surface.", "r²SCAN+rVV10": 0.373, "PBEsol": 0.389, "RPBE": 0.317}, {"member": "3% of biaxial tension", "note": "Its own record lists a doubt, and the adatom is only metastable on the surface.", "r²SCAN+rVV10": 0.367, "PBEsol": 0.374, "RPBE": 0.307}], "agreement": {"margin": 0.02, "all methods": {"on_each_member's_sign": {"agree": 5, "disagree": 0}, "on_each_pair's_order": {"agree": 7, "disagree": 0, "too_close_to_tell": 3}}, "PBEsol against r²SCAN+rVV10": {"on_each_member's_sign": {"agree": 5, "disagree": 0}, "on_each_pair's_order": {"agree": 7, "disagree": 0, "too_close_to_tell": 3}, "mean_difference": 0.0036, "mean_absolute_difference_as_percent_of_the_mean_size": 3.1, "mean_absolute_difference_in_changes_between_members_as_percent_of_their_mean_size": 23.3}, "RPBE against r²SCAN+rVV10": {"on_each_member's_sign": {"agree": 5, "disagree": 0}, "on_each_pair's_order": {"agree": 7, "disagree": 0, "too_close_to_tell": 3}, "mean_difference": -0.0602, "mean_absolute_difference_as_percent_of_the_mean_size": 18.0, "mean_absolute_difference_in_changes_between_members_as_percent_of_their_mean_size": 16.7}}}, {"quantity": "adsorption energy, in eV", "methods_and_checks": ["Plane-wave PAW in the DFT code. Sites and paths were searched on a learned potential that was corrected to each member's first method, and were converged in every semilocal one, while any hybrid's values are single points. An adsorption energy is from the clean slab and the free atom, and is negative where the atom binds. Against 26 measured adsorption energies of metal atoms, nearly all on metals, r²SCAN+rVV10's median error is 26% (0.53 eV; always guessing the measured median gives 15%), and it binds too strongly in 21. That misses our mark of 10%."], "members": [{"member": "3% of biaxial compression", "r²SCAN+rVV10": -3.75, "PBEsol": -4.136, "RPBE": -2.986}, {"member": "1.5% of biaxial compression", "r²SCAN+rVV10": -3.744, "PBEsol": -4.12, "RPBE": -2.978}, {"member": "no strain", "note": "Its own record lists a doubt, and the adatom is only metastable on the surface.", "r²SCAN+rVV10": -3.781, "PBEsol": -4.135, "RPBE": -2.979}, {"member": "1.5% of biaxial tension", "note": "Its own record lists a doubt, and the adatom is only metastable on the surface.", "r²SCAN+rVV10": -3.798, "PBEsol": -4.142, "RPBE": -2.993}, {"member": "3% of biaxial tension", "note": "Its own record lists a doubt, and the adatom is only metastable on the surface.", "r²SCAN+rVV10": -3.811, "PBEsol": -4.149, "RPBE": -3.019}], "agreement": {"margin": 0.02, "all methods": {"on_each_member's_sign": {"agree": 5, "disagree": 0}, "on_each_pair's_order": {"agree": 1, "disagree": 0, "too_close_to_tell": 9}}, "PBEsol against r²SCAN+rVV10": {"on_each_member's_sign": {"agree": 5, "disagree": 0}, "on_each_pair's_order": {"agree": 2, "disagree": 0, "too_close_to_tell": 8}, "mean_difference": -0.36, "mean_absolute_difference_as_percent_of_the_mean_size": 9.5, "mean_absolute_difference_in_changes_between_members_as_percent_of_their_mean_size": 70.3}, "RPBE against r²SCAN+rVV10": {"on_each_member's_sign": {"agree": 5, "disagree": 0}, "on_each_pair's_order": {"agree": 3, "disagree": 0, "too_close_to_tell": 7}, "mean_difference": 0.786, "mean_absolute_difference_as_percent_of_the_mean_size": 20.8, "mean_absolute_difference_in_changes_between_members_as_percent_of_their_mean_size": 64.8}}}]}